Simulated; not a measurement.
{"formula": "BaWO4", "space_group": "I4_1/a", "property": "the elastic constants, and the bulk, shear and Young's moduli", "method": {"name": "small strains, starting from the crystal as relaxed in r²SCAN", "program": "our DFT code", "run_in": "r²SCAN", "as_run": ["Our DFT code strained the relaxed crystal, in r²SCAN."], "in_general": "The cell is strained slightly along each independent direction, its atoms are relaxed, and the elastic constants are read from the stresses, in the ground state's own method and magnetic order. The moduli are Hill's means for a dense polycrystal at 0 K. They say how a perfect crystal gives at first, and nothing of when it yields or breaks. Our DFT code, VASP or ABINIT gives the forces and stresses, and our own scripts fit the constants to them. Outside our DFT code they also relax the atoms, and they correct VASP's stress for its cutoff."}, "notes": ["Our DFT code strained the relaxed crystal, in r²SCAN."], "structure": {"origin_choice": 2, "cell": {"a": 5.644, "c": 12.687}, "sites": [["Ba", "4a", 0, 0.25, 0.125], ["W", "4b", 0, 0.25, 0.625], ["O", "16f", 0.125, 0.0196, 0.7036]], "relaxed_in": "r²SCAN", "starting_structure": "a calculated one from the Materials Project"}, "values": {"bulk_modulus_in_GPa": 63, "shear_modulus_in_GPa": 26, "Young's_modulus_in_GPa": 69}, "notes_on_the_results": {"notes": ["Elastic constants in GPa (atoms relaxed under strains of about 1%, x along a and y in the plane of a and b): C₁₁ = 98.9, C₁₂ = 57.4, C₁₃ = 44.2, C₃₃ = 85.4, C₄₄ = 28.5, C₆₆ = 35.9, C₁₆ = −11.3.", "A polycrystal, by Hill's mean: bulk modulus 63.3 GPa, shear modulus 26.2 GPa, Young's modulus 69.1 GPa, Poisson's ratio 0.32."]}, "run_times": {"this_calculation": ["Our DFT code, r²SCAN relaxation in a fixed cell for the elastic constants, 5 runs (12 atoms, 5×5×5 k-mesh): from 4 s (1 step) to 42 s (6 steps) on 16 vCPUs (AMD EPYC), summing to 1.8 min."]}}